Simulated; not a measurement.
{"formula": "Zr3Fe3GaGe2", "space_group": "P-62m", "property": "Bader charges", "method": {"name": "r²SCAN, with Bader's analysis of the density", "program": "our DFT code", "known_error": "In our tests on over 100 crystals, our DFT code's and VASP's mean charges of an element differed by 0.01 e in the median, and by about 0.3 e at most, in perchlorates, where our DFT code's match a calculation with all the electrons."}, "notes": ["A Bader charge is not an oxidation state: in a salt it's usually smaller, and in an alloy it also counts how the atoms share the space.", "Our own script averages the atoms' charges, and gives any maximum of the density on a bond between two like atoms of a non-metal or metalloid to those atoms.", "Electrons between the atoms, as in an electride, count as an atom's unless the density has a maximum there.", "The remaining notes are on the crystal's structure and ground state.", "r²SCAN puts the magnetic metals Cr, Fe and Co too low in energy beside many of their compounds, so one that has been made can seem unstable, most of all where that element is among its competing phases.", "A non-collinear magnetic order, of which none was calculated, may be lower.", "r²SCAN can give a metal moments that are too large, or that the real one lacks, and can choose the wrong order."], "caution": "The crystal's structure or ground state is in some doubt; see the notes after the results.", "values": {"mean_charges_e": {"Zr": 1.47, "Fe": -0.18, "Ga": -0.8, "Ge": -1.52}, "mean_basin_volumes_Å3": {"Zr": 14.5, "Fe": 15.0, "Ga": 16.8, "Ge": 21.0}}, "structure": {"cell": {"a": 6.752, "c": 3.732}, "sites": [["Zr", "3f", 0.4112, 0, 0], ["Fe", "3g", 0.7544, 0, 0.5], ["Ga", "1a", 0, 0, 0], ["Ge", "2d", "1/3", "2/3", 0.5]], "relaxed_in": "r²SCAN", "starting_structure": "a calculated one, made by putting other elements into a structure from the Materials Project or the Crystallography Open Database and relaxing it with the learned potential PET-OMat"}, "ground_state": {"method": "r²SCAN", "program": "our DFT code", "energy_above_hull_meV_per_atom": 51, "magnetic_order": "antiferromagnetic"}, "notes_on_the_results": {"notes": ["The remaining notes are on the crystal's structure and ground state.", "In its magnetic order, a distortion shifts atoms by up to 0.04 Å, which is averaged out in the structure that is given."]}, "run_times": {"this_property": ["Our DFT code, r²SCAN single point with Bader charges (18 atoms, 416 k-points, spin-polarised): 2.4 min on 16 vCPUs (AMD EPYC)."]}}